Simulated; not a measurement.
{"formula": "TaMn2", "space_group": "P6_3/mmc", "property": "a calculation that gave no result", "of": "relaxed structure and ground state", "method": {"name": "OFR2", "program": "VASP 6.6.1", "in_general": "The crystal is relaxed with density functional theory in VASP, a plane-wave PAW code, using OFR2, a meta-GGA functional that takes the density's Laplacian in place of the orbitals' kinetic energy, with spin. DFT starts from a learned potential's guess (PET-MAD or PET-OMat) where that lies near the starting structure, and from the starting structure too where the guess goes far. A few collinear magnetic orders are tried wherever a moment survives, and the relaxation keeps the starting symmetry unless such an order lowers it. All this is at 0 K, for perfectly ordered crystals, without zero-point energy, spin–orbit coupling, a Hubbard U or long-range dispersion forces. VASP gives the energies, forces and stresses, and our own optimiser moves the atoms and the cell, with the stress corrected for the finite cutoff. In our tests 14 of 17 magnets with up to four atoms gave a result, for 4 to 38 core-hours each, and most larger ones hadn't after three hours on 16 CPUs. Its stress missed its energy's slope by enough to move the volumes of elemental H, Mn and Fe by 4 to 5%, and its forces on Zr were noisy by up to 0.08 eV/Å. Two elements that it doesn't take here converged in it to energies that seem too low by over 0.1 eV per atom, and a compound could do the same."}, "notes": ["Its times may leave out other runs that it had begun."], "structure": {"relaxed_in": null, "starting_structure": "a calculated one from the Materials Project", "before_relaxation": {"space_group": "P6_3/mmc", "cell": {"a": 4.952, "c": 7.869}, "sites": [["Ta", "4f", "1/3", "2/3", 0.0603], ["Mn", "2a", 0, 0, 0], ["Mn", "6h", 0.8301, 0.6602, 0.25]]}}, "notes_on_the_results": {"notes": ["It was stopped before it finished."]}, "run_times": {"this_calculation": ["VASP, OFR2 single point, 9 runs (12 atoms, light settings): from 7.3 min (196 k-points) to 69 min (196 k-points, spin-polarised) on 4 vCPUs, summing to 4.6 h.", "VASP, OFR2 single point, 28 runs (spin-polarised): from 9.2 min (12 atoms, 196 k-points, light settings) to 4.9 h (24 atoms, 160 k-points) on 16 vCPUs, summing to 24 h.", "VASP, OFR2 single point (24 atoms, 250 k-points, spin-polarised): 4.7 h on 32 vCPUs (AMD EPYC).", "The learned potential PET-OMat, finite-difference Hessian to precondition DFT's relaxation, 10 runs: from 9 s (12 atoms) to 15 s (24 atoms) on 4 vCPUs, summing to 2.0 min.", "VASP, OFR2 relaxation, with its SCF unconverged, 3 runs (12 atoms, spin-polarised): from 65 min (144 k-points) to 88 min (196 k-points) on 16 vCPUs (AMD EPYC), summing to 3.8 h.", "VASP, OFR2 relaxation, with its SCF unconverged, 4 runs (24 atoms, spin-polarised): from 2.2 h to 4.9 h (both of those: 60 k-points) on 32 vCPUs, summing to 13 h.", "VASP, check of an input that wasn't run, unfinished, 3 runs: 1 to 2 s each on 16 vCPUs (AMD EPYC), summing to 5 s.", "VASP, check of an input that wasn't run, unfinished, 4 runs: 1 to 2 s each on 32 vCPUs, summing to 7 s.", "VASP, OFR2 relaxation, 4 runs (12 atoms, spin-polarised): from 32 min (405 k-points, 3 steps) to 2.1 h (196 k-points, 4 steps) on 16 vCPUs (AMD EPYC), summing to 4.5 h.", "VASP, OFR2 relaxation, 3 runs (24 atoms, spin-polarised, 6 steps): from 4.1 h (72 k-points) to 8.5 h (160 k-points) on 32 vCPUs, summing to 17 h.", "VASP, OFR2 single point, with its SCF unconverged, 2 runs (12 atoms, 196 k-points, spin-polarised, light settings): 82 to 90 min each on 16 vCPUs (AMD EPYC).", "VASP, OFR2 single point, with its SCF unconverged (24 atoms, 250 k-points, spin-polarised): 5.0 h on 32 vCPUs (AMD EPYC).", "VASP, OFR2 relaxation, unfinished (24 atoms, 250 k-points, spin-polarised): 10 h on 32 vCPUs (AMD EPYC).", "VASP, OFR2 single point, unfinished (24 atoms, 144 k-points, spin-polarised): 6.0 h on 16 vCPUs (AMD EPYC).", "Together these used 2262 vCPU-hours."]}}